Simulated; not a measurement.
{"property": "core-level binding energies and their shifts (XPS)", "surface": "Mo(110), with half a layer of O in threefold hollows (2×1)", "species": "IMe (1,3-dimethylimidazol-2-ylidene), adsorbed whole. 1 of its C is bonded to 1 Mo of the surface.", "structure_from": "r²SCAN+rVV10 in our DFT code relaxed it, after a search with a learned potential. It's the lowest structure found in which the adsorbate stays whole, and its reactions, which may lead lower, weren't searched for. In that functional it lies at -1.94 eV from the clean slab and the free adsorbate.", "series": ["Core levels after adsorption of IMe on metals with adsorbed O, changing the metal, with its usual cover of O", "Core levels after adsorption of IMe on the metals, nitrides and oxides that meet in selective deposition, changing the surface"], "slab": "The slab was cut from the bulk crystal, with 4 atomic layers. The lowest 2 are held at the bulk's places. Here its cell has 64 Mo, 8 O, 5 C, 2 N and 8 H in all, on 1.12 nm², which makes 0.89 of the added species per nm². The pattern of O is borrowed from W(110).", "definition": "A binding energy is the energy that takes one electron out of that atom's core shell, with the other electrons relaxed and the nuclei held, as in the main line of an X-ray photoelectron spectrum (XPS). It counts from the Fermi level. For a shift from a gas, the clean face's work function is added. A shift is this line less the other, so that a positive one is a higher binding energy. Its initial-state part is the change in the depth of the shell's Kohn–Sham level without a hole, and its final-state part is the rest, which is negative where the hole is better screened. Satellites, multiplets and vibrations are left out.", "method": "Plane-wave PAW DFT in VASP 6.6.1, in r²SCAN, RPBE and PBEsol, all on that one structure, with a cutoff of 450 eV, real-space projectors, Gaussian smearing of 0.15 eV, a Γ-centred 3×3 mesh, and the Coulomb kernel cut off across the vacuum. The PAW files are Mo_sv, O, C, N_GW and H. Each energy is the difference of two self-consistent total energies, with and without the hole (ΔSCF). The hole is spherical and has no spin, and the rest of the core is frozen. The runs have no spin. The electron goes to the Fermi level. Our own classical correction, for a charge and its mirror image with the calculated dipole, takes out the repulsion of the hole's periodic images. Charges are Bader's, from critic2, and count the hole's own. They're only a rough guide to a shift, since a hole makes its atom's basin swell, and the border between two atoms of one element moves easily. So a species' gain of Bader electrons overstates what the hole draws from the slab, most of all where its atom is bonded to the surface. A bond here is a distance within about 0.4 Å of the sum of two covalent radii.", "scale": "The calculation gives only differences, so each functional is made to match one measured line of each element, which no shift depends on: C 1s at 290.84 eV in CH4 gas (as given by Wang and Chong, 2025); N 1s at 405.52 eV in NH3 gas (as given by Jana and Herbert, 2023); Mo 3d5/2 at 227.9 eV from the Fermi level in molybdenum (as given by the X-Ray Data Booklet).", "known_errors": "Our lab check was on faces of metals, clean and with atoms or small molecules. r²SCAN missed 19 measured shifts of the substrate's own top atoms by 0.07 eV on average, or 20% of their mean size (RPBE by 0.06 eV and PBEsol by 0.06 eV), and by 0.1 at most, and had the right sign in 15 of the 15 of 0.2 eV or more. It missed 34 binding energies by 0.20 eV on average, or 0.05% (RPBE by 0.26 eV and PBEsol by 0.27 eV), and by 0.7 at most. In a change of those from one species or surface to another it missed by 0.29 eV, or 23% of the changes' mean size. That met our own marks. It had no case like this one, with such a species on this sort of substrate, so these values' errors may be larger. On the molecules by which we chose the PAW files, r²SCAN's shifts differed on average from those of all-electron PySCF, whose whole core relaxes, by 0.05 eV for C (1%; 10 molecules; 0.03 eV in the final-state part alone), 0.04 eV for N (1%; 8 molecules; 0.02 eV in the final-state part alone) and 0.17 eV for Mo (3%; 4 molecules; 0.04 eV in the final-state part alone). In tests on Al, Cu or Ru, a line moved by 0.02 eV on average and 0.07 at most with the holes twice as far apart, at the same coverage (6 holes, in PBEsol); by 0.01 eV on average and 0.02 at most with a finer k-mesh (6 holes, in PBEsol); by 0.04 eV on average and 0.14 at most with a cutoff of 600 eV and exact projectors (6 holes, in r²SCAN). At the top of a tall species the holes' distance moved one by 0.11 eV. No thicker slab of a metal was tested. No shift of a surface species from a free molecule was checked against measurements, and such a one also has the error of the face's vacuum level. The lines are for this coverage, and include the field of the species in the other cells. In three PBEsol tests outside metals, a quarter of the coverage moved a line by 0.14 to 0.37 eV, or 14 to 27% of the species' change to the vacuum level. A line also depends on its structure: bonds 0.02 Å shorter moved one molecule's Hf 4f by 0.22 eV.", "substrate": {"about": "Its own lines are of a hole in a supercell of 64 atoms of the bulk crystal, at the slab's calculated lattice. The scales' crystals have lattices of their own, so even a pure metal's line can differ a little from the one that sets its scale.", "binding_energy_eV": {"Mo 3d5/2": {"r²SCAN": 227.9, "RPBE": 227.9, "PBEsol": 227.9}}, "clean_face's_work_function_eV": {"r²SCAN": 5.09, "RPBE": 4.9, "PBEsol": 5.16}, "work_function_with_the_species_in_r²SCAN_eV": 3.42}, "lines": [{"line": "C 1s", "atom": "C1", "which_is": "C in IMe, bonded to 2 N, and to Mo of the surface", "atoms_like_it_with_itself": 1, "bond_lengths_ang": {"N": [1.37, 1.37], "surface Mo": [2.3]}, "height_over_the_clean_face's_outermost_heavy_atom_ang": 1.3, "binding_energy_eV": {"r²SCAN": 285.6, "RPBE": 285.54, "PBEsol": 285.71}, "shifts": [{"from": "free IMe's C bonded to 2 N", "eV": {"r²SCAN": 0.65, "RPBE": 0.49, "PBEsol": 0.68}, "initial-state_part_in_r²SCAN_eV": 3.35, "final-state_part_in_r²SCAN_eV": -2.7}], "in_r²SCAN": {"bader_charge_without_and_with_the_hole_e": [0.74, -0.17], "species'_gain_of_bader_electrons_with_the_hole": 0.79, "correction_for_the_hole's_images_already_included_eV": -0.02}}, {"line": "N 1s", "atom": "N2", "which_is": "N in IMe, bonded to 3 C", "atoms_like_it_with_itself": 2, "bond_lengths_ang": {"C": [1.37, 1.37, 1.45]}, "height_over_the_clean_face's_outermost_heavy_atom_ang": 2.1, "binding_energy_eV": {"r²SCAN": 400.7, "RPBE": 400.65, "PBEsol": 400.75}, "shifts": [{"from": "free IMe's N bonded to 3 C", "eV": {"r²SCAN": -0.01, "RPBE": -0.18, "PBEsol": -0.06}, "initial-state_part_in_r²SCAN_eV": 2.35, "final-state_part_in_r²SCAN_eV": -2.36}], "in_r²SCAN": {"bader_charge_without_and_with_the_hole_e": [-1.33, -1.22], "species'_gain_of_bader_electrons_with_the_hole": 0.65, "correction_for_the_hole's_images_already_included_eV": -0.04}}, {"line": "C 1s", "atom": "C3", "which_is": "C in IMe, bonded to 3 H and N", "atoms_like_it_with_itself": 2, "bond_lengths_ang": {"H": [1.09, 1.09, 1.09], "N": [1.45]}, "height_over_the_clean_face's_outermost_heavy_atom_ang": 1.9, "binding_energy_eV": {"r²SCAN": 286.19, "RPBE": 286.15, "PBEsol": 286.07}, "shifts": [{"from": "free IMe's C bonded to 3 H and N", "eV": {"r²SCAN": -0.47, "RPBE": -0.61, "PBEsol": -0.51}, "initial-state_part_in_r²SCAN_eV": 1.67, "final-state_part_in_r²SCAN_eV": -2.14}], "in_r²SCAN": {"bader_charge_without_and_with_the_hole_e": [0.32, -0.79], "species'_gain_of_bader_electrons_with_the_hole": 0.39, "range_of_the_like_atoms'_initial-state_shifts_from_this_one_eV": [0.0, 0.14], "correction_for_the_hole's_images_already_included_eV": -0.07}}, {"line": "C 1s", "atom": "C4", "which_is": "C in IMe, bonded to H, C and N", "atoms_like_it_with_itself": 2, "bond_lengths_ang": {"H": [1.07], "C": [1.35], "N": [1.37]}, "height_over_the_clean_face's_outermost_heavy_atom_ang": 3.4, "binding_energy_eV": {"r²SCAN": 285.82, "RPBE": 285.75, "PBEsol": 285.8}, "shifts": [{"from": "free IMe's C bonded to H, C and N", "eV": {"r²SCAN": 0.03, "RPBE": -0.13, "PBEsol": -0.01}, "initial-state_part_in_r²SCAN_eV": 2.02, "final-state_part_in_r²SCAN_eV": -1.99}], "in_r²SCAN": {"bader_charge_without_and_with_the_hole_e": [0.47, -0.84], "species'_gain_of_bader_electrons_with_the_hole": 0.66, "correction_for_the_hole's_images_already_included_eV": -0.08}}, {"line": "Mo 3d5/2", "atom": "Mo5", "which_is": "surface Mo bonded to O and 10 Mo, and to C of the species", "atoms_like_it_with_itself": 1, "bond_lengths_ang": {"O": [2.09], "Mo": "2.59 to 3.36", "species C": [2.3]}, "height_over_the_clean_face's_outermost_heavy_atom_ang": -0.9, "binding_energy_eV": {"r²SCAN": 228.11, "RPBE": 228.06, "PBEsol": 228.06}, "shifts": [{"from": "the substrate's own line", "eV": {"r²SCAN": 0.21, "RPBE": 0.16, "PBEsol": 0.16}, "initial-state_part_in_r²SCAN_eV": 0.38, "final-state_part_in_r²SCAN_eV": -0.17}], "in_r²SCAN": {"bader_charge_without_and_with_the_hole_e": [0.61, 0.17], "correction_for_the_hole's_images_already_included_eV": 0.0}}], "agreement_of_the_functionals": {"shifts_whose_sign_they_agree_on": 3, "shifts_whose_sign_they_disagree_on": 0, "other_shifts_within_0.1_eV_of_zero_in_one_or_more": 2, "their_mean_span": "0.14 eV, or 52% of the shifts' mean size"}, "clean_face's_top_atoms'_binding_energies_in_r²SCAN_eV": ["Mo bonded to 2 O and 10 Mo, 1.1 Å deep: 228.29", "Mo bonded to O and 10 Mo, 1.2 Å deep: 228.05", "Mo bonded to 14 Mo, 3.4 Å deep: 228.01"], "structure": {"about": "In Å, with z along the outward normal. The atoms with lines are numbered, and the rest of the species and the slab's nearest atoms follow.", "cell_ang": [[10.891, 0.0, 0.0], [-3.63, 10.268, 0.0], [0.0, 0.0, 22.0]], "atoms": ["C1 0.00 0.00 0.00", "N2 0.02 -1.09 0.83", "C3 0.65 -2.39 0.62", "C4 -0.55 -0.83 2.05", "Mo5 0.71 0.19 -2.18", "C -0.93 0.47 2.03", "N -0.57 0.96 0.80", "C -0.65 2.38 0.54", "H 1.59 -2.26 0.07", "H 0.90 -2.80 1.59", "H -0.02 -3.08 0.11", "H -0.64 -1.58 2.81", "H -1.40 1.08 2.77", "H -1.20 2.85 1.35", "H 0.35 2.82 0.44", "H -1.21 2.57 -0.39", "O 2.27 1.20 -1.22", "O 3.09 -1.43 -1.30", "O 1.28 3.71 -1.34", "O -5.11 6.24 -1.32", "Mo -0.18 2.87 -2.53", "Mo -1.88 0.16 -2.42", "Mo 1.61 -2.24 -2.52", "Mo -2.79 2.74 -2.46", "O -3.29 1.12 -1.31", "Mo -0.99 -2.40 -2.46", "Mo 3.57 0.20 -2.44", "Mo -0.07 -1.04 -4.68", "Mo 1.76 1.52 -4.64", "O -2.41 -1.48 -1.30", "Mo -3.67 5.31 -2.45", "Mo 2.68 2.74 -2.45", "O 0.30 6.25 -1.31", "Mo -0.95 1.49 -4.67", "O -4.20 3.69 -1.32", "Mo 2.64 -1.04 -4.64", "Mo -1.08 5.41 -2.50"]}, "run_times": ["the ground state of a slab in VASP, in PBEsol and then RPBE and then r²SCAN (87 atoms): 3,344 s on 16 vCPUs (AMD EPYC).", "a core hole of a slab in VASP, in PBEsol and then RPBE and then r²SCAN, 5 runs (87 atoms): 2,353 to 4,639 s each on 16 vCPUs (AMD EPYC)."]}